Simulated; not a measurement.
{"formula": "LaSc4Pd5", "space_group": "P4/mmm", "property": "Bader charges", "method": {"name": "r²SCAN, with Bader's analysis of the density", "program": "our DFT code", "known_error": "In our tests on over 100 crystals, our DFT code's and VASP's mean charges of an element differed by 0.01 e in the median, and by about 0.3 e at most, in perchlorates, where our DFT code's match a calculation with all the electrons."}, "notes": ["Sites are numbered by element in the order of the structure's list, and are given only where an element's atoms differ by 0.05 e or more.", "A Bader charge is not an oxidation state: in a salt it's usually smaller, and in an alloy it also counts how the atoms share the space.", "Our own script averages the atoms' charges, and gives any maximum of the density on a bond between two like atoms of a non-metal or metalloid to those atoms.", "Electrons between the atoms, as in an electride, count as an atom's unless the density has a maximum there."], "values": {"mean_charges_e": {"La": 1.21, "Sc": 1.6, "Pd": -1.52}, "charges_of_unlike_sites_e": {"Pd1": -1.58, "Pd2": -1.46, "Pd3": -1.56}, "mean_basin_volumes_Å3": {"La": 22.3, "Sc": 10.9, "Pd": 24.9}}, "structure": {"cell": {"a": 3.346, "c": 16.992}, "sites": [["La", "1a", 0, 0, 0], ["Sc", "2g", 0, 0, 0.2148], ["Sc", "2g", 0, 0, 0.4052], ["Pd", "1d", 0.5, 0.5, 0.5], ["Pd", "2h", 0.5, 0.5, 0.1303], ["Pd", "2h", 0.5, 0.5, 0.3136]], "relaxed_in": "r²SCAN", "starting_structure": "a calculated one from the Alexandria database"}, "ground_state": {"method": "r²SCAN", "program": "our DFT code", "energy_above_hull_meV_per_atom": 18, "magnetic_order": "none"}, "run_times": {"this_property": ["Our DFT code, r²SCAN single point with Bader charges (10 atoms, 484 k-points): 20 s on 4 vCPUs (AMD EPYC)."]}}